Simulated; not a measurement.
{"series": "Ions by the loss of iPr from Si(iPr)X3, in the gas", "what_changes": "the ligand X", "about": "These values are gathered from the members' own records, and the series may have further members that aren't given here. A pair of members is compared in the methods that have both. The methods disagree on it if two put it in opposite orders, each by more than any stated margin, and it's otherwise too close to tell if one is within that margin. Signs are counted likewise. A percentage is null where the mean size is within the margin. Agreement between methods doesn't show that they're right.", "quantities": [{"quantity": "the threshold at 0 K of dissociative attachment, with the electron on what is lost, in eV", "methods_and_checks": ["A threshold is the least energy that an electron has to bring for the parts at rest, with no barrier or resonance calculated, and a negative one means that the step gives out energy. Single points in PySCF, in a triple-zeta basis with diffuse functions (quadruple zeta for CCSD(T)), on ωB97X-D3(BJ) structures, with a shared spin–orbit shift and, unless the value is vertical, zero-point energy. A member may never have been made. Each ion has the lowest form that any start reached. Other isomers weren't searched for, and may lie lower. Thresholds of attachment aren't checked against measurements."], "members": [{"member": "e⁻ + SiH3(iPr) → SiH3 + iPr⁻ (X = H)", "ωB97M-V": 3.75, "PBE0-D3(BJ)": 3.64, "r²SCAN-D4": 3.47, "B2GP-PLYP-D3(BJ)": 3.7, "CCSD(T)": 3.66}, {"member": "e⁻ + SiMe3(iPr) → SiMe3 + iPr⁻ (X = Me)", "ωB97M-V": 3.97, "PBE0-D3(BJ)": 3.8, "r²SCAN-D4": 3.64, "B2GP-PLYP-D3(BJ)": 3.89, "CCSD(T)": 3.88}, {"member": "e⁻ + Si(iPr)F3 → SiF3 + iPr⁻ (X = F)", "ωB97M-V": 4.36, "PBE0-D3(BJ)": 4.22, "r²SCAN-D4": 4.06, "B2GP-PLYP-D3(BJ)": 4.28, "CCSD(T)": 4.27}, {"member": "e⁻ + Si(iPr)Cl3 → SiCl3 + iPr⁻ (X = Cl)", "ωB97M-V": 4.08, "PBE0-D3(BJ)": 3.94, "r²SCAN-D4": 3.76, "B2GP-PLYP-D3(BJ)": 4.03, "CCSD(T)": 4.03}], "agreement": {"margin": 0.05, "all methods": {"on_each_member's_sign": {"agree": 4, "disagree": 0}, "on_each_pair's_order": {"agree": 6, "disagree": 0}}, "PBE0-D3(BJ) against ωB97M-V": {"on_each_member's_sign": {"agree": 4, "disagree": 0}, "on_each_pair's_order": {"agree": 6, "disagree": 0}, "mean_difference": -0.14, "mean_absolute_difference_as_percent_of_the_mean_size": 3.5, "mean_absolute_difference_in_changes_between_members_as_percent_of_their_mean_size": 9.3}, "r²SCAN-D4 against ωB97M-V": {"on_each_member's_sign": {"agree": 4, "disagree": 0}, "on_each_pair's_order": {"agree": 6, "disagree": 0}, "mean_difference": -0.308, "mean_absolute_difference_as_percent_of_the_mean_size": 7.6, "mean_absolute_difference_in_changes_between_members_as_percent_of_their_mean_size": 8.8}, "B2GP-PLYP-D3(BJ) against ωB97M-V": {"on_each_member's_sign": {"agree": 4, "disagree": 0}, "on_each_pair's_order": {"agree": 6, "disagree": 0}, "mean_difference": -0.065, "mean_absolute_difference_as_percent_of_the_mean_size": 1.6, "mean_absolute_difference_in_changes_between_members_as_percent_of_their_mean_size": 6.2}, "CCSD(T) against ωB97M-V": {"on_each_member's_sign": {"agree": 4, "disagree": 0}, "on_each_pair's_order": {"agree": 6, "disagree": 0}, "mean_difference": -0.08, "mean_absolute_difference_as_percent_of_the_mean_size": 2.0, "mean_absolute_difference_in_changes_between_members_as_percent_of_their_mean_size": 6.2}}}, {"quantity": "the threshold at 0 K of dissociative ionisation, in eV", "methods_and_checks": ["A threshold is the least energy that an electron has to bring for the parts at rest, with no barrier or resonance calculated, and a negative one means that the step gives out energy. Single points in PySCF, in a triple-zeta basis with diffuse functions (quadruple zeta for CCSD(T)), on ωB97X-D3(BJ) structures, with a shared spin–orbit shift and, unless the value is vertical, zero-point energy. A member may never have been made. Each ion has the lowest form that any start reached. Other isomers weren't searched for, and may lie lower. The check that follows covers only the members that are marked as within it. On 16 measured thresholds of dissociative ionisation (of halomethanes, three hydrides and three carbonyls), ωB97M-V is off by a mean of 0.25 eV (2.1%), which passes the limit of 3% that was set beforehand, as do its trends."], "members": [{"member": "e⁻ + SiH3(iPr) → SiH3⁺ + iPr + 2 e⁻ (X = H)", "ωB97M-V": 11.43, "PBE0-D3(BJ)": 11.46, "r²SCAN-D4": 11.39, "B2GP-PLYP-D3(BJ)": 11.37, "CCSD(T)": 11.53}, {"member": "e⁻ + SiMe3(iPr) → SiMe3⁺ + iPr + 2 e⁻ (X = Me)", "ωB97M-V": 9.73, "PBE0-D3(BJ)": 9.63, "r²SCAN-D4": 9.52, "B2GP-PLYP-D3(BJ)": 9.7, "CCSD(T)": 9.91}, {"member": "e⁻ + Si(iPr)F3 → SiF3⁺ + iPr + 2 e⁻ (X = F)", "ωB97M-V": 13.07, "PBE0-D3(BJ)": 13.05, "r²SCAN-D4": 12.89, "B2GP-PLYP-D3(BJ)": 13.04, "CCSD(T)": 13.12}, {"member": "e⁻ + Si(iPr)Cl3 → SiCl3⁺ + iPr + 2 e⁻ (X = Cl)", "ωB97M-V": 11.55, "PBE0-D3(BJ)": 11.49, "r²SCAN-D4": 11.31, "B2GP-PLYP-D3(BJ)": 11.52, "CCSD(T)": 11.63}], "agreement": {"margin": 0.05, "all methods": {"on_each_member's_sign": {"agree": 4, "disagree": 0}, "on_each_pair's_order": {"agree": 5, "disagree": 1}}, "PBE0-D3(BJ) against ωB97M-V": {"on_each_member's_sign": {"agree": 4, "disagree": 0}, "on_each_pair's_order": {"agree": 5, "disagree": 0, "too_close_to_tell": 1}, "mean_difference": -0.0375, "mean_absolute_difference_as_percent_of_the_mean_size": 0.5, "mean_absolute_difference_in_changes_between_members_as_percent_of_their_mean_size": 4.2}, "r²SCAN-D4 against ωB97M-V": {"on_each_member's_sign": {"agree": 4, "disagree": 0}, "on_each_pair's_order": {"agree": 5, "disagree": 1}, "mean_difference": -0.167, "mean_absolute_difference_as_percent_of_the_mean_size": 1.5, "mean_absolute_difference_in_changes_between_members_as_percent_of_their_mean_size": 6.2}, "B2GP-PLYP-D3(BJ) against ωB97M-V": {"on_each_member's_sign": {"agree": 4, "disagree": 0}, "on_each_pair's_order": {"agree": 6, "disagree": 0}, "mean_difference": -0.0375, "mean_absolute_difference_as_percent_of_the_mean_size": 0.3, "mean_absolute_difference_in_changes_between_members_as_percent_of_their_mean_size": 0.9}, "CCSD(T) against ωB97M-V": {"on_each_member's_sign": {"agree": 4, "disagree": 0}, "on_each_pair's_order": {"agree": 6, "disagree": 0}, "mean_difference": 0.102, "mean_absolute_difference_as_percent_of_the_mean_size": 0.9, "mean_absolute_difference_in_changes_between_members_as_percent_of_their_mean_size": 4.0}}}, {"quantity": "the threshold at 0 K of dissociative attachment, with the electron on what remains, in eV", "methods_and_checks": ["A threshold is the least energy that an electron has to bring for the parts at rest, with no barrier or resonance calculated, and a negative one means that the step gives out energy. Single points in PySCF, in a triple-zeta basis with diffuse functions (quadruple zeta for CCSD(T)), on ωB97X-D3(BJ) structures, with a shared spin–orbit shift and, unless the value is vertical, zero-point energy. A member may never have been made. Each ion has the lowest form that any start reached. Other isomers weren't searched for, and may lie lower. Thresholds of attachment aren't checked against measurements."], "members": [{"member": "e⁻ + SiH3(iPr) → SiH3⁻ + iPr (X = H)", "ωB97M-V": 2.01, "PBE0-D3(BJ)": 1.92, "r²SCAN-D4": 1.78, "B2GP-PLYP-D3(BJ)": 2.11, "CCSD(T)": 2.06}, {"member": "e⁻ + SiMe3(iPr) → SiMe3⁻ + iPr (X = Me)", "ωB97M-V": 2.76, "PBE0-D3(BJ)": 2.68, "r²SCAN-D4": 2.54, "B2GP-PLYP-D3(BJ)": 2.77, "CCSD(T)": 2.74}, {"member": "e⁻ + Si(iPr)F3 → SiF3⁻ + iPr (X = F)", "ωB97M-V": 1.52, "PBE0-D3(BJ)": 1.52, "r²SCAN-D4": 1.48, "B2GP-PLYP-D3(BJ)": 1.62, "CCSD(T)": 1.66}, {"member": "e⁻ + Si(iPr)Cl3 → SiCl3⁻ + iPr (X = Cl)", "ωB97M-V": 0.77, "PBE0-D3(BJ)": 0.74, "r²SCAN-D4": 0.64, "B2GP-PLYP-D3(BJ)": 0.84, "CCSD(T)": 0.89}], "agreement": {"margin": 0.05, "all methods": {"on_each_member's_sign": {"agree": 4, "disagree": 0}, "on_each_pair's_order": {"agree": 6, "disagree": 0}}, "PBE0-D3(BJ) against ωB97M-V": {"on_each_member's_sign": {"agree": 4, "disagree": 0}, "on_each_pair's_order": {"agree": 6, "disagree": 0}, "mean_difference": -0.05, "mean_absolute_difference_as_percent_of_the_mean_size": 2.8, "mean_absolute_difference_in_changes_between_members_as_percent_of_their_mean_size": 5.0}, "r²SCAN-D4 against ωB97M-V": {"on_each_member's_sign": {"agree": 4, "disagree": 0}, "on_each_pair's_order": {"agree": 6, "disagree": 0}, "mean_difference": -0.155, "mean_absolute_difference_as_percent_of_the_mean_size": 8.8, "mean_absolute_difference_in_changes_between_members_as_percent_of_their_mean_size": 10.2}, "B2GP-PLYP-D3(BJ) against ωB97M-V": {"on_each_member's_sign": {"agree": 4, "disagree": 0}, "on_each_pair's_order": {"agree": 6, "disagree": 0}, "mean_difference": 0.07, "mean_absolute_difference_as_percent_of_the_mean_size": 4.0, "mean_absolute_difference_in_changes_between_members_as_percent_of_their_mean_size": 4.6}, "CCSD(T) against ωB97M-V": {"on_each_member's_sign": {"agree": 4, "disagree": 0}, "on_each_pair's_order": {"agree": 6, "disagree": 0}, "mean_difference": 0.0725, "mean_absolute_difference_as_percent_of_the_mean_size": 4.7, "mean_absolute_difference_in_changes_between_members_as_percent_of_their_mean_size": 8.5}}}]}